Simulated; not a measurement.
{"formula": "Zr5RuSb2", "space_group": "I4/mcm", "property": "optical response and colour of a metal", "method": {"name": "r²SCAN", "program": "dft", "known_error": "In our tests on 21 metals, its reflectance near 633 nm missed the measured one by 4 percentage points in the median, but by 19 to 28 in copper, TiN and AuAl₂, and in an earlier test by 38 in VN."}, "notes": ["The spectrum is that of independent particles, without local fields or spin–orbit coupling. The free electrons' damping isn't calculated, but taken as 0.1 eV. The transitions between bands are smeared by 0.1 eV, and their lifetimes, which would smooth peaks and dips, are left out.", "A reflectance is a flat surface's at normal incidence, and the colour is that of its mirror reflection in daylight. They and ε are means over polarisations. The film is free-standing and has that mean ε, and the sunlight is AM1.5G. The sphere is far smaller than the wavelength, and a value for a range is a mean over photon energy.", "The lowest plasmon is taken as the first energy at which ε₁ rises through zero with an ε₂ under 2, or under 5 if that zero is sharp. The strongest peak of energy loss can lie far higher. Over 8 eV ε₁ often grazes zero, so the plasmon can be many eV wide, and another zero could have counted. Its energy hasn't been tested against measurement."], "values": {"unscreened_plasma_energy_of_free_electrons_eV": 2.45, "least_unscreened_plasma_energy_over_polarisations_eV": 2.26, "polarisation_of_plasmon_and_onset": "along c", "lowest_plasmon_eV": 16.49, "interband_onset_eV": null, "reflectance_percent": {"450 nm": 45, "550 nm": 47, "633 nm": 45, "650 nm": 46}, "permittivity_at_633_nm": {"ε1": 4.3, "ε2": 15}, "interband_ε2": {"0.5 eV": 77, "0.75 eV": 43, "1 eV": 39, "1.25 eV": 25, "1.5 eV": 20, "2 eV": 15, "3 eV": 15, "5 eV": 11}, "colour_CIELAB": {"L*": 74, "a*": -1, "b*": 1, "C*": 1}, "sunlight_absorbed_by_an_opaque_piece_percent": 46, "daylight_through_a_10_nm_film_percent": 27, "width_of_hyperbolic_range_eV": 0.0, "absorption_of_a_small_sphere_in_water_um2_per_um3": {"400 to 700 nm": 13, "700 to 1350 nm": 6.3}, "mean_interband_ε2_from_800_to_2500_nm": 37}, "structure": {"cell": {"a": 11.089, "c": 5.649}, "sites": [["Zr", "4b", 0, 0.5, 0.25], ["Zr", "16k", 0.0732, 0.2055, 0], ["Ru", "4a", 0, 0, 0.25], ["Sb", "8h", 0.1628, 0.6628, 0]], "relaxed_in": "r²SCAN", "starting_structure": "a calculated one, made by putting other elements into a structure from the Materials Project or the Crystallography Open Database and relaxing it with the learned potential PET-OMat"}, "ground_state": {"method": "r²SCAN", "program": "dft", "energy_above_hull_meV_per_atom": 74, "magnetic_order": "none"}, "notes_on_the_results": {"notes": ["The free electrons' plasma energy is 2.45 eV (2.3 across c and 2.8 along c). The plasmon is given for light polarised along c, where the crystal conducts best. That polarisation's ε₁ first rises through zero at 1.74 eV, but with an ε₂ of 16 that is too damped to count as a plasmon. The lowest zero that is sharp, or has little loss, is the plasmon at 16.49 eV.", "For light polarised along c, the ε₂ of the transitions between bands is already over 1 at 0.3 eV, the lowest energy that is looked at, so no onset is given. A clear window, in which it stays under 1 just above the plasmon, is looked for only where the plasmon lies under 5 eV.", "At 633 nm, depending on the polarisation, it reflects 44% across c and 47% along c, a contrast of 2 points by the unrounded values.", "The absorption of a small sphere of it in water has no strong, clear peak between 0.5 and 5 eV, but rises to 47 μm² per μm³ by 5 eV. The sphere's plasmon needs ε₁ near −3.5 and a small ε₂.", "From 1.33 eV to 1.73 eV, ε₁ is negative for one polarisation and positive for another, and that is the widest of several such stretches. But to count as hyperbolic it has to be larger in size than ε₂ in both, and no such range is 0.05 eV wide. Within that stretch it comes nearest at 1.69 eV, where ε is 0.87 + 17i across c and −0.75 + 17i along c."]}, "run_times": {"this_property": ["r²SCAN single point with independent-particle optics (16 atoms, 160 k-points, 80-point k-mesh for the optics, 266 bands, k·p interpolation between the k-points): 3.9 min on 4 vCPUs (Intel Xeon)."]}}